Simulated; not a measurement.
{"formula": "NpCl2F5", "space_group": "P-1", "property": "relaxed structure and formation energy", "method": {"name": "r²SCAN+rVV10", "program": "dft", "known_error": "On compounds of Pa to Cm in our tests, with or without rVV10, it missed over 50 measured formation enthalpies by 0.07 to 0.08 eV per atom and 147 volumes by 2.2% on average."}, "notes": ["DFT took every step of the relaxation. No distortion of lower symmetry was looked for, except any that an order of spins or orbitals brings, so the crystal may be unstable against one.", "The values with spin–orbit coupling rest on a further run, with no atom moved and the spins started along c. All the others leave it out. With Pa to Cm we haven't tested the coupling's effect on the formation energy against measurement, and it can differ much between functionals and between programs.", "The hull is built from a list of measured and predicted phases of these elements, in the same method. Most of those were relaxed by a learned potential and then loosely by DFT, which in a few left the potential's cell as it was.", "In our tests the cohesive energies of Th to Cm missed by up to 1 eV per atom.", "A label such as F1 counts that element's sites, in the structure's order.", "The formation energy is relative to α-Np, Cl₂ molecules and F₂ molecules.", "A partly filled 5f shell has several states in r²SCAN, and a calculation can end in one that is up to 0.1 eV per atom above the lowest, with another gap and another ranking of the magnetic orders.", "The moments on neptunium are the spins alone, without the orbital moment, which opposes the spin and is usually as large or larger. The real moments on neptunium, and their order, may be quite different, or they may vanish.", "Neptunium has no stable isotope, so this crystal is radioactive.", "Its gap is called direct or indirect in the zone of the magnetic cell, which is twice as large as the crystal's primitive cell and folds its bands. r²SCAN puts the filled 5f levels of neptunium too high and the empty ones too low, so the real gap may be much wider than r²SCAN's, as it was by 1.5 to 2 eV in our tests of three dioxides.", "r²SCAN+rVV10 can choose the wrong magnetic order, or give one to a crystal that really has none."], "caution": "Some of these results are doubtful; see the notes after them.", "structure": {"cell": {"a": 4.52, "b": 4.99, "c": 7.761, "alpha": 100.09, "beta": 84.4, "gamma": 63.28}, "sites": [["Np", "1a", 0, 0, 0], ["Cl", "2i", 0.2511, 0.4114, 0.4681], ["F", "1d", 0.5, 0, 0], ["F", "2i", 0.0123, 1.0636, 0.7535], ["F", "2i", 0.2469, 0.5415, -0.112]], "relaxed_in": "r²SCAN+rVV10", "before_relaxation": {"source": "a calculated one from the Alexandria database", "space_group": "P-1", "cell": {"a": 4.542, "b": 6.491, "c": 7.049, "alpha": 87.73, "beta": 80.22, "gamma": 69.54}, "sites": [["Np", "1a", 0, 0, 0], ["Cl", "2i", 0.2398, 0.4445, 0.4899], ["F", "1d", 0.5, 0, 0], ["F", "2i", 0.0837, 0.981, 0.7102], ["F", "2i", 0.1612, 0.6698, 0.0103]]}}, "values": {"formation_energy_eV_per_atom": -2.699, "energy_above_hull_meV_per_atom": 48, "cohesive_energy_eV_per_atom": 4.2, "band_gap_eV": 0.64, "gap_is_direct": false, "least_direct_gap_eV": 0.66, "density_g_per_cm3": 4.44, "volume_Å3_per_atom": 18.85, "magnetic_order": "antiferromagnetic", "kind_of_order_is_decided_in_this_method": false, "net_moment_μB_per_formula_unit": 0.0, "formation_energy_with_spin_orbit_eV_per_atom": -2.719, "band_gap_with_spin_orbit_eV": 0.62, "dimensions_of_bonding": 1, "is_polar": false, "nearest_neighbours_Å": {"Np–F": 1.99, "Cl–Cl": 2.0}, "neighbours": {"Np": "6 F (2 at 1.99, 2 at 2.01 and 2 at 2.26 Å) [NpF₆ octahedron, uneven bonds]", "Cl": "1 Cl at 2.00 Å", "F1": "2 Np at 2.26 Å (180° apart)", "F2": "1 Np at 1.99 Å", "F3": "1 Np at 2.01 Å"}, "lowest_mixture_of_other_formulas": [{"formula": "Np2F9", "space_group": "I-43m", "share_of_atoms": 0.458, "formation_energy_eV_per_atom": -3.777, "structure_is_by_analogy": true}, {"formula": "NpF6", "space_group": "Pnma", "share_of_atoms": 0.292, "formation_energy_eV_per_atom": -3.305, "structure_is_from": "the Materials Project"}, {"formula": "Cl2", "space_group": "Cmce", "share_of_atoms": 0.25, "formation_energy_eV_per_atom": -0.207, "structure_is_from": "the Materials Project"}], "energy_above_that_mixture_meV_per_atom": 48}, "notes_on_the_results": {"notes": ["The lowest orders that were compared lie within 1 meV per magnetic atom of each other, so in this method the crystal would order only below about 10 K, if at all, unless other pairs of spins couple more strongly.", "The crystal's relaxation moved far from the starting structure.", "Through its 6 F, Np shares corners with 2 Np (Np–F–Np 180°). That count leaves out Cl.", "The strongest bonds, judged by their lengths, form chains and separate Cl₂ groups, and the shortest contact between those is F–F at 2.76 Å. That joins two of one kind of part, and not parts of different kinds.", "Another structure of this formula, one from Alexandria in space group P-1 too but with its atoms arranged differently, lies 16 meV per atom above the crystal.", "The magnetic order is undecided, since the lowest states are too close to rank with confidence.", "Spin–orbit coupling changes the gap by at most a third, and on average narrows the direct gaps by under a third of the least one, so the bands are taken not to be inverted by it.", "A run with spin–orbit coupling can settle in several states, so it was started both afresh and from the saved density of a run without the coupling. The start from the density gives the values with the coupling, since it ended 25 meV per Np atom below the fresh start, which had a gap of 0.58 eV. These starts can't rule out a still lower state. Each run that read the density was on the DFT code, and its time includes a repeat of the run that saved it."]}, "run_times": {"relaxation_and_ground_state": ["The learned potential PET-OMat, first guess at the structure, which DFT may not use (8 atoms): 11 s on 4 vCPUs (AMD EPYC).", "r²SCAN+rVV10 single point, 60 runs (spin-polarised): from 10 s (8 atoms, 126 k-points, light settings) to 77 s (8 atoms, 160 k-points, light settings) on 16 vCPUs, summing to 28 min.", "r²SCAN+rVV10 single point, 3 runs (8 atoms): from 29 s (126 k-points, light settings) to 93 s (60 k-points, spin-polarised) on 4 vCPUs (Intel Xeon), summing to 2.5 min.", "r²SCAN+rVV10 relaxation, 14 runs (spin-polarised): from 17 s (8 atoms, 75 k-points, 2 steps) to 8.4 min (16 atoms, 160 k-points, 10 steps) on 16 vCPUs, summing to 48 min.", "r²SCAN+rVV10 single point with band energies, 5 runs (16 atoms, spin-polarised): from 56 s (45 k-points, bands at 14 k-points) to 16 min (160 k-points, bands at 259 k-points) on 16 vCPUs, summing to 21 min.", "r²SCAN+rVV10+SOC single point with band energies, 2 runs (16 atoms, 45 k-points): 6.8 min (bands at 14 k-points) and 7.6 min (with a search for the band edges over many further k-points) on 16 vCPUs (AMD EPYC).", "r²SCAN+rVV10+SOC single point with band energies, 2 runs (16 atoms, 45 k-points): 11 min (bands at 14 k-points) and 68 min (with a search for the band edges over many further k-points) on 4 vCPUs (Intel Xeon).", "Together these used 35 vCPU-hours."]}}